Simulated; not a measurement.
{"formula": "La2Co2Zn2C", "space_group": "C2/m", "property": "Bader charges", "method": {"name": "r²SCAN, with Bader's analysis of the density", "program": "our DFT code", "known_error": "In our tests on over 100 crystals, our DFT code's and VASP's mean charges of an element differed by 0.01 e in the median, and by about 0.3 e at most, in perchlorates, where our DFT code's match a calculation with all the electrons."}, "notes": ["A Bader charge is not an oxidation state: in a salt it's usually smaller, and in an alloy it also counts how the atoms share the space.", "Our own script averages the atoms' charges, and gives any maximum of the density on a bond between two like atoms of a non-metal or metalloid to those atoms.", "Electrons between the atoms, as in an electride, count as an atom's unless the density has a maximum there.", "The remaining notes are on the crystal's structure and ground state.", "r²SCAN puts the magnetic metals Cr, Fe and Co too low in energy beside many of their compounds, so one that has been made can seem unstable, most of all where that element is among its competing phases.", "r²SCAN can give a metal moments that are too large, or that the real one lacks, and can choose the wrong order."], "structure": {"cell": {"a": 11.238, "b": 4.163, "c": 7.34, "beta": 130.79}, "sites": [["La", "4i", 0.4509, 0, 0.1885], ["Co", "4i", 0.1878, 0, 0.2876], ["Zn", "4i", 0.1719, 0, 0.6085], ["C", "2a", 0, 0, 0]], "relaxed_in": "r²SCAN", "starting_structure": "a calculated one from the Alexandria database"}, "values": {"mean_charges_e": {"La": 1.5, "Co": -0.31, "Zn": -0.54, "C": -1.31}, "mean_basin_volumes_Å3": {"La": 22.6, "Co": 15.9, "Zn": 19.8, "C": 13.4}}, "ground_state": {"method": "r²SCAN", "program": "our DFT code", "energy_above_hull_meV_per_atom": 77, "magnetic_order": "antiferromagnetic"}, "run_times": {"this_property": ["Our DFT code, r²SCAN single point with Bader charges (14 atoms, 384 k-points, spin-polarised): 83 s on 16 vCPUs (AMD EPYC)."]}}